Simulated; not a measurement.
{"formula": "Ta2RuPtSn2", "space_group": "I-42d", "property": "point defect", "of": {"defect": "Ge on Sn's site"}, "method": {"name": "DD-RSH-CAM supercell at one k-point, with the atoms held where r²SCAN left them after a search in PBEsol, and corrected for its size", "program": "VASP 6.6.1, with our DFT code for the band gap and the permittivities, and pydefect 0.10.1 for the correction"}, "notes": ["Charges from +2 to −2 were calculated, in a supercell of 60 atoms whose images lie 11.6 Å apart. There, at one mean-value k-point, away from Γ, VASP relaxed 15 defect structures with PBEsol, and then, with r²SCAN, the best at each charge that the defect held. A relaxation stops, often at its first step in the second functional, once it is predicted to gain under 4 meV more in the first or 8 meV in the second, and that gain is counted. One that runs out of steps may have up to 50 meV left. The size correction (after Kumagai and Oba) uses a static permittivity of 27 to 28 by axis.", "An electron that might trap itself beside it wasn't sought. Only the nearest neighbours are listed, so longer bonds may be left out.", "The remaining notes are on the crystal's structure and ground state.", "In an intermetallic compound, boride, carbide or silicide of a transition metal, the gap in r²SCAN can be too wide as well as too narrow."], "structure": {"cell": {"a": 6.205, "c": 12.374}, "sites": [["Ta", "8d", 0.2424, 0.25, 0.125], ["Ru", "4a", 0, 0, 0], ["Pt", "4b", 0, 0, 0.5], ["Sn", "8d", 0.7547, 0.25, 0.125]], "relaxed_in": "r²SCAN", "starting_structure": "a calculated one from the Open Quantum Materials Database"}, "values": {"host_band_gap_eV": 1.27, "stable_charges": [0], "transition_levels": []}, "ground_state": {"method": "r²SCAN", "program": "our DFT code", "energy_above_hull_meV_per_atom": 0, "magnetic_order": "none"}, "notes_on_the_results": {"notes": ["VASP then ran DD-RSH-CAM on one of the defect's structures and on the perfect cell, with the atoms held. Those are the states that were stable in r²SCAN or might become so, and the hybrid hasn't tested any other charge. The valence-band top is the perfect cell's highest level, moved by r²SCAN's step from its k-point to the true top, and the gap of 1.3 eV is DD-RSH-CAM's by our DFT code. These values leave out spin–orbit coupling, which narrows the ground state's gap by 0.05 eV. DD-RSH-CAM's share of exact exchange falls from 100% at short range to 5% at long range, which is the inverse of the crystal's electronic permittivity, and is half way between at 0.3 Å. Where a band edge is made of d levels whose shell isn't full, DD-RSH-CAM's gap can be far too wide: by 1 to 3 eV in the monoxides from MnO to NiO (Liu et al., 2020, J. Phys.: Condens. Matter 32, 015502). In our tests it is 0.7 eV too wide in TiO₂, whose shell is empty, and in LiCoO₂, whose cobalt has no moment, it is 6.5 eV where HSE06 gives 4.2.", "The defect is neutral at every Fermi level, with no level found in the gap. No positive state was found to be stable in the gap. No negative state was found to be stable in the gap.", "Counting from the valence-band top, the study from r²SCAN's energies, in HSE06's gap of 1.4 eV, has no level in the gap.", "At a charge of 0, it has 2 Ru at 2.59 Å, 2 Pt at 2.65 Å and 6 Ta at 2.96 to 3.18 Å, where Sn had 2 Ru at 2.67 Å, 2 Pt at 2.70 Å and 6 Ta at 3.03 to 3.18 Å."], "on_the_method": {"known_error": "This sort of defect wasn't checked systematically, but donors' levels deeper than 0.1 eV were 0.4 eV from measured ones on average, and anion vacancies' 0.2 eV."}}, "run_times": {"this_property": ["Our DFT code, r²SCAN DFPT permittivity and Born charges with their ground state (12 atoms, 5×5×5 k-mesh, further k-points of its own for the field's response): 40 s on 16 vCPUs (AMD EPYC).", "Our DFT code, RPA@r²SCAN dielectric matrix at one q-point with its ground state (12 atoms, 4 k-points, 994 empty bands, 150 eV screening cutoff): 61 s on 16 vCPUs (Intel Xeon).", "Our DFT code, DD-RSH-CAM single point (12 atoms, 75 k-points): 2.0 min on 16 vCPUs (Intel Xeon).", "Our DFT code, DD-RSH-CAM's screened stand-in single point with band energies (12 atoms, 75 k-points, bands at 4 k-points): 3.0 min on 16 vCPUs (Intel Xeon).", "Our DFT code, r²SCAN single point (12 atoms, 36 k-points): 12 s on 4 vCPUs (Intel Xeon).", "Our DFT code, HSE06 single point with band energies (12 atoms, 75 k-points, bands at 4 k-points): 81 s on 16 vCPUs (AMD EPYC).", "Our DFT code, r²SCAN single point with band energies (12 atoms, 75 k-points, bands at 4 k-points): 10 s on 4 vCPUs (Intel Xeon).", "Our DFT code, r²SCAN DFPT Γ-point phonons, permittivity and Born charges with their ground state (12 atoms, 5×5×5 k-mesh, further k-points of its own for the field's response): 80 s on 16 vCPUs (AMD EPYC).", "pydefect, finite-size charge corrections, 12 runs: 1 to 2 s each on 4 vCPUs (AMD EPYC), summing to 22 s.", "Its runs, timed or not, include those on the perfect crystal, and the semilocal search for the defect's structures."]}}